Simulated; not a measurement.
{"formula": "CaAcAl3O7", "space_group": "P2_1", "property": "electric field gradients and quadrupole couplings", "method": {"name": "r²SCAN", "program": "dft", "known_error": "In our tests on 74 crystals, 83 quadrupole couplings of various elements lay typically 10% from the measured ones, and within 25% four times in five, though small ones can be far off."}, "notes": ["The gradients are for atoms at rest. Vzz is the tensor's principal value of largest size. A coupling is the size of eQVzz/h, for the isotope's tabulated quadrupole moment Q (Stone, IAEA, INDC(NDS)-0833, 2021). A site's number counts its element's sites in the structure's order.", "We haven't compared a gradient at Ac with measurement, so the known error doesn't cover it.", "The values leave out spin–orbit coupling.", "The remaining notes are on the crystal's structure and ground state.", "The gap in r²SCAN is typically 20 to 30% too narrow, by our tests."], "caution": "Some of these results are doubtful; see the notes after them.", "values": {"sites": {"Ca": {"Vzz_1e21_V_per_m2": -2.94, "asymmetry": 0.88, "isotope": "43Ca", "quadrupole_coupling_size_MHz": 2.9, "highest_NQR_line_MHz": 0.57}, "Al1": {"Vzz_1e21_V_per_m2": -1.91, "asymmetry": 0.67, "Vzz_axis": "towards a neighbouring O", "isotope": "27Al", "quadrupole_coupling_size_MHz": 6.78, "highest_NQR_line_MHz": 1.89}, "Al2": {"Vzz_1e21_V_per_m2": -2.01, "asymmetry": 0.54, "Vzz_axis": "at 13° to its shortest bond (to O)", "isotope": "27Al", "quadrupole_coupling_size_MHz": 7.14, "highest_NQR_line_MHz": 2.04}, "Al3": {"Vzz_1e21_V_per_m2": 1.12, "asymmetry": 0.35, "Vzz_axis": "at 76° to its shortest bond (to O)", "isotope": "27Al", "quadrupole_coupling_size_MHz": 3.99, "highest_NQR_line_MHz": 1.17}, "Ac": {"Vzz_1e21_V_per_m2": -39.8, "asymmetry": 0.28}, "O1": {"Vzz_1e21_V_per_m2": 1.26, "asymmetry": 0.65, "isotope": "17O", "quadrupole_coupling_size_MHz": 0.78, "highest_NQR_line_MHz": 0.219}, "O2": {"Vzz_1e21_V_per_m2": 2.12, "asymmetry": 0.17, "isotope": "17O", "quadrupole_coupling_size_MHz": 1.31, "highest_NQR_line_MHz": 0.392}, "O3": {"Vzz_1e21_V_per_m2": -1.95, "asymmetry": 1.0, "isotope": "17O", "quadrupole_coupling_size_MHz": 1.21, "highest_NQR_line_MHz": 0.319}, "O4": {"Vzz_1e21_V_per_m2": 1.93, "asymmetry": 0.92, "isotope": "17O", "quadrupole_coupling_size_MHz": 1.2, "highest_NQR_line_MHz": 0.32}, "O5": {"Vzz_1e21_V_per_m2": -2.33, "asymmetry": 0.83, "isotope": "17O", "quadrupole_coupling_size_MHz": 1.44, "highest_NQR_line_MHz": 0.393}, "O6": {"Vzz_1e21_V_per_m2": 2.0, "asymmetry": 0.62, "isotope": "17O", "quadrupole_coupling_size_MHz": 1.24, "highest_NQR_line_MHz": 0.35}, "O7": {"Vzz_1e21_V_per_m2": -1.4, "asymmetry": 0.88, "isotope": "17O", "quadrupole_coupling_size_MHz": 0.867, "highest_NQR_line_MHz": 0.234}}}, "structure": {"cell": {"a": 5.225, "b": 7.884, "c": 7.857, "beta": 90.77}, "sites": [["Ca", "2a", 0.0192, 0, 0.4167], ["Al", "2a", 0.4602, 0.4755, 0.8783], ["Al", "2a", 0.4641, 0.1889, 0.5935], ["Al", "2a", 0.4984, 0.8309, 0.7563], ["Ac", "2a", 0.0028, 0.6675, 0.0987], ["O", "2a", 0.2039, 0.6846, 0.3966], ["O", "2a", 0.2085, 0.9653, 0.1136], ["O", "2a", 0.3068, 0.6719, 0.846], ["O", "2a", 0.3119, 0.408, 0.0711], ["O", "2a", 0.3157, 0.2289, 0.3964], ["O", "2a", 0.316, -0.0001, 0.6694], ["O", "2a", 0.3232, 0.3435, 0.7248]], "relaxed_in": "r²SCAN", "starting_structure": "a guess, made by putting other elements into another crystal's structure, and relaxing or resizing it with learned potentials"}, "ground_state": {"method": "r²SCAN", "program": "dft", "energy_above_hull_meV_per_atom": 3, "magnetic_order": "none"}, "notes_on_the_results": {"notes": ["By Löwdin's projections, Al1's p orbital along the axis of Vzz holds 0.44 electrons, and the two across it 0.40 each on average; Al2's p orbital along the axis of Vzz holds 0.44 electrons, and the two across it 0.41 each on average; Al3's p orbital along the axis of Vzz holds 0.40 electrons, and the two across it 0.41 each on average. These counts move charge from anions to cations, so they compare only between sites with like neighbours, and to about 0.03 electron. In our tests an imbalance of under 0.2 electron followed the gradient poorly.", "Where the asymmetry is near 1, Vzz's sign and axis say little."]}, "run_times": {"this_property": ["r²SCAN single point with electric field gradients (24 atoms, 126 k-points): 35 s on 16 vCPUs (Intel Xeon).", "r²SCAN single point (24 atoms, 126 k-points): 69 s on 16 vCPUs (Intel Xeon).", "Together these used 28 vCPU-minutes."]}}